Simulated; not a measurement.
{"subject": "Diffusion of Nb along the Σ11 (113)[1-10] symmetric tilt boundary of Cu (fcc)", "series": ["Solutes and the host's own atoms diffusing along the Σ11 (113)[1-10] symmetric tilt boundary of Cu (fcc), in which the moving element changes", "Diffusion of Nb along grain boundaries of Cu (fcc), in which the boundary changes", "Diffusion of Nb along the Σ11 (113)[1-10] symmetric tilt boundary of metals, in which the host changes"], "method": "Plane-wave PAW r²SCAN, at a cutoff of 450 eV, with no spin–orbit coupling, zero-point energy, tunnelling or entropy. The periodic cell has 176 sites and one defect, 9.8 Å from its images. Its size is fixed, as are the atoms at its second boundary, 12.0 Å away. The perfect crystal's cell has 108 sites, and meshes that are about as dense. A learned potential proposed the defect's forms and the hops between them, some of several atoms at once, within about 4.5 Å of the boundary. An optimiser of ours then relaxed on r²SCAN's forces the forms that might be lowest, and the forms and saddles of the lowest routes, aiming at 0.03 eV/Å, on 4 k-points and with a Gaussian smearing of 0.25 eV. It passed by those of the host's hops that the potential, corrected by the case's DFT results, put about 0.3 eV or more under their route's top. Hops in which atoms pass from site to site in a ring round the cell were left out. Each relaxed hop was traced from end to end, in steps that move no atom by more than about 1 Å, so a short one may have no points but its ends and its top. No frequencies were calculated. Each energy is a single point on 30 k-points, with a search for lower electronic states, extrapolated from a smearing of 0.15 eV. There the program solves a few k-points and interpolates to the rest, and the search's trials take a coarser mesh. The other methods are such single points on r²SCAN's deciding structures, on 30 k-points, scaled to their own volume of Cu: PBEsol (360 eV, lengths × 0.9964) and RPBE (360 eV, lengths × 1.0269). Lengths, charges and moments are r²SCAN's. A route is a chain of hops that carries Nb on without end, at least partly along the named direction, and its migration barrier is its highest point over that defect's lowest form. A guest and its vacancy or extra atom travel together, within about half the cell's width, so routes on which they part are left out. Each activation energy counts from the lowest state in its own cell, so where the boundary binds the mover it can have a higher one than the crystal and still carry more. An activation energy adds the cost of forming that defect from the lowest state of Nb in the same cell, with the host's atoms taken from or given to the perfect crystal.", "known_errors": "In random cases without a gap, a second search, twice as hard and on another potential, changed the easiest direction's value by 0.03 eV on average (2% of the mean value), and by over 0.1 eV in 4 of 32, and the other direction's by 0.02 eV on average (1% of the mean value), and by over 0.1 eV in 3 of 32. In tests, mostly of metals' grain boundaries, a new search in a cell of about twice the area changed the easiest direction's value by 0.15 eV on average (8% of the mean value), and by over 0.1 eV in 7 of 12, and the other direction's by 0.13 eV on average (6% of the mean value), and by over 0.1 eV in 3 of 11. One ordered boundary or interface at 0 K isn't a real one, which is more disordered and has many routes.", "lab_check": "This sort missed its lab check, of activation energies in metals. Differences between guests in one metal were off by 0.41 eV, or 148% of their measured size. Differences between metals' self-diffusion were off by 0.50 eV, or 54% of their measured size. Most guests' measurements are of the triple product, which includes segregation, and were compared with the route's top over the guest in the perfect crystal. The median of three of our higher-energy boundaries stood for a polycrystal. Each was taken in its easiest direction, though a real polycrystal needs the harder ones too.", "clean_boundary": {"method": "r²SCAN", "crystal": "fcc", "sigma": 11, "disorientation_deg": 50.48, "energy_J_m2": 0.348, "excess_volume_A": 0.14, "work_of_separation_J_m2": 3.36, "roomiest_hole_radius_A": 1.92, "roomiest_hole_radius_in_the_bulk_A": 1.79, "repeat_in_coincidence_cells": 1, "found_by": "A search of 2,376 trials on interatomic potentials, ranked by the learned PET-MAD, varied the grains' slide, the boundary's number of atoms and its repeat, at the crystal's composition. r²SCAN relaxed the lowest candidates, and this is the lowest of those that ended soundly, or the simplest that ties with it."}, "in_the_perfect_crystal": [{"defect": "Nb on a site", "searched": {"PET-MAD": {"starts": 5, "forms": 1}, "r²SCAN": {"forms": 1}}, "forms": [{"form": "A", "Nb": {"neighbours_A": {"Cu": [2.59, 2.6, 2.6, 2.6, 2.6, 2.6, 2.6, 2.6, 2.6, 2.6, 2.6, 2.6]}, "next_atom_beyond_those_A": 3.57, "Voronoi_volume_A3": 12.4, "from_the_nearest_Cu_site_A": 0.0, "Bader_charge_e": 1.1, "moment_muB": 0.0}, "over_the_lowest_form_eV": {"r²SCAN": 0.0}}], "lowest_form_over_the_lowest_state_of_Nb_here_eV": {"r²SCAN": 0.0, "PBEsol": 0.0, "RPBE": 0.0}}, {"defect": "Nb in place of Cu, with one Cu vacancy", "searched": {"PET-MAD": {"starts": 20, "forms": 6, "paths": 27}, "r²SCAN": {"forms": 9, "paths": 2, "further_tops_looked_at": 2}}, "forms": [{"form": "A", "Nb": {"neighbours_A": {"Cu": [2.55, 2.55, 2.55, 2.55, 2.59, 2.59, 2.65, 2.65, 2.65, 2.65, 2.7]}, "next_atom_beyond_those_A": 3.37, "Voronoi_volume_A3": 13.7, "from_the_nearest_Cu_site_A": 0.19, "Bader_charge_e": 1.12, "moment_muB": 0.0}, "emptiest_Cu_site_before_it_was_emptied": {"neighbours_A": {"Cu": [2.53, 2.53, 2.53, 2.53, 2.53, 2.53, 2.53, 2.53, 2.53, 2.53, 2.53, 2.53]}, "next_atom_beyond_those_A": 3.58, "Voronoi_volume_A3": 11.4}, "nearest_atom_to_that_site_now_A": 2.34, "Nb_to_that_A": 2.34, "over_the_lowest_form_eV": {"r²SCAN": 0.0}}, {"form": "B", "Nb": {"neighbours_A": {"Cu": [2.59, 2.59, 2.59, 2.59, 2.6, 2.6, 2.6, 2.6, 2.6, 2.6, 2.61, 2.61]}, "next_atom_beyond_those_A": 3.55, "Voronoi_volume_A3": 12.4, "from_the_nearest_Cu_site_A": 0.02, "Bader_charge_e": 1.1, "moment_muB": 0.0}, "emptiest_Cu_site_before_it_was_emptied": {"neighbours_A": {"Cu": [2.53, 2.53, 2.53, 2.53, 2.53, 2.53, 2.53, 2.53, 2.53, 2.53, 2.53, 2.53]}, "next_atom_beyond_those_A": 3.58, "Voronoi_volume_A3": 11.4}, "nearest_atom_to_that_site_now_A": 2.45, "Nb_to_that_A": 4.36, "over_the_lowest_form_eV": {"r²SCAN": 0.03}}, {"form": "C", "Nb": {"neighbours_A": {"Cu": [2.59, 2.59, 2.6, 2.6, 2.6, 2.6, 2.6, 2.6, 2.6, 2.6, 2.6, 2.61]}, "next_atom_beyond_those_A": 3.56, "Voronoi_volume_A3": 12.4, "from_the_nearest_Cu_site_A": 0.01, "Bader_charge_e": 1.1, "moment_muB": 0.0}, "emptiest_Cu_site_before_it_was_emptied": {"neighbours_A": {"Cu": [2.53, 2.53, 2.53, 2.53, 2.53, 2.53, 2.53, 2.53, 2.53, 2.53, 2.53, 2.53]}, "next_atom_beyond_those_A": 3.58, "Voronoi_volume_A3": 11.4}, "nearest_atom_to_that_site_now_A": 2.48, "Nb_to_that_A": 6.68, "over_the_lowest_form_eV": {"r²SCAN": 0.04}}, {"form": "D", "Nb": {"neighbours_A": {"Cu": [2.59, 2.59, 2.59, 2.59, 2.6, 2.6, 2.6, 2.6, 2.6, 2.6, 2.62, 2.63]}, "next_atom_beyond_those_A": 3.55, "Voronoi_volume_A3": 12.4, "from_the_nearest_Cu_site_A": 0.03, "Bader_charge_e": 1.1, "moment_muB": 0.0}, "emptiest_Cu_site_before_it_was_emptied": {"neighbours_A": {"Cu": [2.53, 2.53, 2.53, 2.53, 2.53, 2.53, 2.53, 2.53, 2.53, 2.53, 2.53, 2.53]}, "next_atom_beyond_those_A": 3.58, "Voronoi_volume_A3": 11.4}, "nearest_atom_to_that_site_now_A": 2.4, "Nb_to_that_A": 5.03, "over_the_lowest_form_eV": {"r²SCAN": 0.06}}], "lowest_form_over_the_lowest_state_of_Nb_here_eV": {"r²SCAN": 1.08, "PBEsol": 1.19, "RPBE": 0.96}, "main_hops": [{"hop": 1, "between_forms": ["A", "A"], "atoms_that_move_A": [["Nb", 2.15]], "Nb_at_the_top": {"neighbours_A": {"Cu": [2.45, 2.45, 2.45, 2.45, 2.76, 2.77, 2.77, 2.77]}, "next_atom_beyond_those_A": 3.27, "Voronoi_volume_A3": 15.2, "Bader_charge_e": 1.15, "moment_muB": 0.0}, "top_over_its_two_ends_eV": {"r²SCAN": [0.59, 0.59]}, "top_over_the_lowest_form_eV": {"r²SCAN": 0.59}}, {"hop": 2, "between_forms": ["A", "B"], "atoms_that_move_A": [["Cu", 2.43]], "Cu_at_the_top": {"neighbours_A": {"Cu": [2.34, 2.34, 2.34, 2.34]}, "next_atom_beyond_those_A": 2.68, "Voronoi_volume_A3": 14.4, "Bader_charge_e": 0.05, "moment_muB": 0.0}, "top_over_its_two_ends_eV": {"r²SCAN": [0.7, 0.68]}, "top_over_the_lowest_form_eV": {"r²SCAN": 0.7}}], "lowest_route_in_any_direction": {"hops_in_a_repeat": 7, "repeat_A": 2.53, "highest_hop": 2, "migration_barrier_eV": {"r²SCAN": 0.7, "PBEsol": 0.71, "RPBE": 0.63}}}, {"defect": "Nb as an interstitial, or on a site beside an interstitial Cu atom", "not_calculated": "The learned potential put this defect's forms, and any routes that it found, over 1 eV above another's."}], "at_the_boundary": [{"defect": "Nb on a site", "searched": {"PET-MAD": {"starts": 21, "forms": 5}, "r²SCAN": {"forms": 2}}, "forms": [{"form": "A", "Nb": {"height_A": 0.0, "neighbours_A": {"Cu": [2.59, 2.59, 2.59, 2.6, 2.62, 2.62, 2.62, 2.63, 2.69, 2.7, 2.7, 2.7]}, "next_atom_beyond_those_A": 3.52, "Voronoi_volume_A3": 13.1, "from_the_nearest_Cu_site_A": 0.09, "Bader_charge_e": 1.13, "moment_muB": 0.0}, "over_the_lowest_form_eV": {"r²SCAN": 0.0}}], "lowest_form_over_the_lowest_state_of_Nb_here_eV": {"r²SCAN": 0.0, "PBEsol": 0.0, "RPBE": 0.0}}, {"defect": "Nb in place of Cu, with one Cu vacancy", "searched": {"PET-MAD": {"starts": 142, "forms": 114, "paths": 289}, "r²SCAN": {"forms": 16, "paths": 15, "further_tops_looked_at": 5}}, "forms": [{"form": "A", "Nb": {"height_A": 0.06, "neighbours_A": {"Cu": [2.46, 2.62, 2.62, 2.76, 2.76, 2.79, 2.79, 2.93, 2.94, 3.02, 3.02, 3.16]}, "next_atom_beyond_those_A": 3.23, "Voronoi_volume_A3": 15.8, "from_the_nearest_Cu_site_A": 1.15, "Bader_charge_e": 1.19, "moment_muB": 0.0}, "emptiest_Cu_site_before_it_was_emptied": {"height_A": 1.19, "neighbours_A": {"Cu": [2.39, 2.49, 2.51, 2.51, 2.51, 2.51, 2.53, 2.53, 2.57, 2.59, 2.59]}, "next_atom_beyond_those_A": 3.48, "Voronoi_volume_A3": 11.8}, "nearest_atom_to_that_site_now_A": 1.27, "Nb_to_that_A": 1.27, "over_the_lowest_form_eV": {"r²SCAN": 0.0}}, {"form": "B", "Nb": {"height_A": 1.12, "neighbours_A": {"Cu": [2.47, 2.53, 2.53, 2.59, 2.6, 2.63, 2.71, 2.72, 2.75, 2.79, 3.01]}, "next_atom_beyond_those_A": 3.25, "Voronoi_volume_A3": 14.2, "from_the_nearest_Cu_site_A": 0.35, "Bader_charge_e": 1.12, "moment_muB": 0.0}, "emptiest_Cu_site_before_it_was_emptied": {"height_A": 1.19, "neighbours_A": {"Cu": [2.39, 2.49, 2.51, 2.51, 2.51, 2.51, 2.53, 2.53, 2.57, 2.59, 2.59]}, "next_atom_beyond_those_A": 3.48, "Voronoi_volume_A3": 11.8}, "nearest_atom_to_that_site_now_A": 2.19, "Nb_to_that_A": 2.19, "over_the_lowest_form_eV": {"r²SCAN": 0.48}}, {"form": "C", "Nb": {"height_A": 0.05, "neighbours_A": {"Cu": [2.57, 2.58, 2.6, 2.61, 2.61, 2.61, 2.63, 2.64, 2.64, 2.67, 2.68]}, "next_atom_beyond_those_A": 3.51, "Voronoi_volume_A3": 13.7, "from_the_nearest_Cu_site_A": 0.08, "Bader_charge_e": 1.11, "moment_muB": 0.0}, "emptiest_Cu_site_before_it_was_emptied": {"height_A": 1.19, "neighbours_A": {"Cu": [2.39, 2.49, 2.51, 2.51, 2.51, 2.51, 2.53, 2.53, 2.57, 2.59, 2.59]}, "next_atom_beyond_those_A": 3.48, "Voronoi_volume_A3": 11.8}, "nearest_atom_to_that_site_now_A": 2.28, "Nb_to_that_A": 2.58, "over_the_lowest_form_eV": {"r²SCAN": 0.5}}, {"form": "D", "Nb": {"height_A": 1.09, "neighbours_A": {"Cu": [2.46, 2.57, 2.58, 2.6, 2.6, 2.61, 2.61, 2.63, 2.64, 2.65, 2.68]}, "next_atom_beyond_those_A": 3.16, "Voronoi_volume_A3": 12.9, "from_the_nearest_Cu_site_A": 0.17, "Bader_charge_e": 1.09, "moment_muB": 0.0}, "emptiest_Cu_site_before_it_was_emptied": {"height_A": 1.19, "neighbours_A": {"Cu": [2.39, 2.49, 2.51, 2.51, 2.51, 2.51, 2.53, 2.53, 2.57, 2.59, 2.59]}, "next_atom_beyond_those_A": 3.48, "Voronoi_volume_A3": 11.8}, "nearest_atom_to_that_site_now_A": 2.21, "Nb_to_that_A": 3.5, "over_the_lowest_form_eV": {"r²SCAN": 0.65}}, {"form": "E", "Nb": {"height_A": 1.01, "neighbours_A": {"Cu": [2.44, 2.55, 2.56, 2.59, 2.62, 2.65, 2.67, 2.69, 2.75, 2.76, 2.93]}, "next_atom_beyond_those_A": 3.3, "Voronoi_volume_A3": 14.3, "from_the_nearest_Cu_site_A": 0.36, "Bader_charge_e": 1.13, "moment_muB": 0.0}, "emptiest_Cu_site_before_it_was_emptied": {"height_A": 0.0, "neighbours_A": {"Cu": [2.53, 2.53, 2.57, 2.57, 2.57, 2.57, 2.57, 2.57, 2.59, 2.59, 2.59, 2.59]}, "next_atom_beyond_those_A": 3.6, "Voronoi_volume_A3": 12.1}, "nearest_atom_to_that_site_now_A": 2.28, "Nb_to_that_A": 2.28, "over_the_lowest_form_eV": {"r²SCAN": 0.77}}], "lowest_form_over_the_lowest_state_of_Nb_here_eV": {"r²SCAN": 0.57, "PBEsol": 0.64, "RPBE": 0.62}, "main_hops": [{"hop": 1, "between_forms": ["B", "B"], "atoms_that_move_A": [["Nb", 1.85]], "Nb_at_the_top": {"height_A": 1.05, "neighbours_A": {"Cu": [2.46, 2.48, 2.49, 2.58, 2.58, 2.77, 2.77, 2.77, 2.77]}, "next_atom_beyond_those_A": 3.31, "Voronoi_volume_A3": 15.1, "Bader_charge_e": 1.13, "moment_muB": 0.0}, "top_over_its_two_ends_eV": {"r²SCAN": [0.25, 0.25]}, "top_over_the_lowest_form_eV": {"r²SCAN": 0.73}}, {"hop": 2, "between_forms": ["A", "D"], "atoms_that_move_A": [["Cu", 2.28], ["Nb", 1.05]], "Nb_at_the_top": {"height_A": 1.03, "neighbours_A": {"Cu": [2.47, 2.56, 2.59, 2.59, 2.61, 2.62, 2.62, 2.65, 2.67, 2.68, 2.72, 2.98]}, "next_atom_beyond_those_A": 3.37, "Voronoi_volume_A3": 13.0, "Bader_charge_e": 1.11, "moment_muB": 0.0}, "top_over_its_two_ends_eV": {"r²SCAN": [0.73, 0.08]}, "top_over_the_lowest_form_eV": {"r²SCAN": 0.73}}, {"hop": 3, "between_forms": ["D", "B"], "atoms_that_move_A": [["Cu", 2.01]], "Cu_at_the_top": {"height_A": 0.14, "neighbours_A": {"Cu": [2.37, 2.45, 2.5, 2.59, 2.79, 2.84, 2.95, 2.98], "Nb": [2.74]}, "next_atom_beyond_those_A": 3.05, "Voronoi_volume_A3": 15.3, "Bader_charge_e": 0.03, "moment_muB": 0.0}, "top_over_its_two_ends_eV": {"r²SCAN": [0.19, 0.36]}, "top_over_the_lowest_form_eV": {"r²SCAN": 0.84}}, {"hop": 4, "between_forms": ["one that isn't listed", "B"], "atoms_that_move_A": [["Cu", 2.51]], "Cu_at_the_top": {"height_A": 0.64, "neighbours_A": {"Cu": [2.34, 2.36, 2.36, 2.49, 2.51, 2.57, 2.67], "Nb": [2.93]}, "next_atom_beyond_those_A": 3.07, "Voronoi_volume_A3": 14.2, "Bader_charge_e": -0.01, "moment_muB": 0.0}, "top_over_the_lowest_form_eV": {"r²SCAN": 1.06}}, {"hop": 5, "between_forms": ["one that isn't listed", "one that isn't listed"], "atoms_that_move_A": [["Cu", 2.3]], "Cu_at_the_top": {"height_A": 1.63, "neighbours_A": {"Cu": [2.36, 2.37, 2.38, 2.38, 2.66, 2.67, 2.68, 2.72, 2.81]}, "next_atom_beyond_those_A": 3.16, "Voronoi_volume_A3": 14.0, "Bader_charge_e": 0.06, "moment_muB": -0.0}, "top_over_the_lowest_form_eV": {"r²SCAN": 1.08}}, {"hop": 6, "between_forms": ["C", "E"], "atoms_that_move_A": [["Nb", 2.27]], "Nb_at_the_top": {"height_A": 0.61, "neighbours_A": {"Cu": [2.5, 2.5, 2.52, 2.53, 2.69, 2.7, 2.73, 2.76, 2.77]}, "next_atom_beyond_those_A": 3.12, "Voronoi_volume_A3": 14.9, "Bader_charge_e": 1.12, "moment_muB": 0.0}, "top_over_its_two_ends_eV": {"r²SCAN": [0.6, 0.33]}, "top_over_the_lowest_form_eV": {"r²SCAN": 1.1}}, {"hop": 7, "between_forms": ["one that isn't listed", "one that isn't listed"], "atoms_that_move_A": [["Cu", 2.56]], "Cu_at_the_top": {"height_A": 0.79, "neighbours_A": {"Cu": [2.34, 2.37, 2.38, 2.51, 2.57, 2.57, 2.61]}, "next_atom_beyond_those_A": 3.02, "Voronoi_volume_A3": 14.1, "Bader_charge_e": 0.01, "moment_muB": 0.0}, "top": "A saddle that converged only to 0.05 eV/Å.", "top_over_the_lowest_form_eV": {"r²SCAN": 1.1}}], "lowest_route_along_[1-10]": {"hops_in_a_repeat": 5, "repeat_A": {"[1-10]": 2.53, "[33-2]": 0.0}, "highest_hop": 3, "migration_barrier_eV": {"r²SCAN": 0.84, "PBEsol": 0.85, "RPBE": 0.59}}, "lowest_route_along_[33-2]": {"hops_in_a_repeat": 13, "repeat_A": {"[1-10]": 1.26, "[33-2]": 4.19}, "highest_hop": 7, "migration_barrier_eV": {"r²SCAN": 1.1, "PBEsol": 1.14, "RPBE": 0.9}}}, {"defect": "Nb as an interstitial, or on a site beside an interstitial Cu atom", "not_calculated": "The learned potential put this defect's forms, and any routes that it found, over 1 eV above another's."}], "result": {"in the perfect crystal": {"carried_in_r²SCAN_by": "Nb in place of Cu, with one Cu vacancy", "activation_energy_eV": {"r²SCAN": 1.78, "PBEsol": 1.89, "RPBE": 1.59}}, "along [1-10]": {"carried_in_r²SCAN_by": "Nb in place of Cu, with one Cu vacancy", "activation_energy_eV": {"r²SCAN": 1.4, "PBEsol": 1.49, "RPBE": 1.21}}, "along [33-2]": {"carried_in_r²SCAN_by": "Nb in place of Cu, with one Cu vacancy", "activation_energy_eV": {"r²SCAN": 1.67, "PBEsol": 1.79, "RPBE": 1.52}}, "segregation_energy_eV_negative_if_bound": {"r²SCAN": -0.31, "PBEsol": -0.31, "RPBE": -0.23}, "easiest_top_over_the_lowest_state_in_the_perfect_crystal_eV": {"r²SCAN": 1.09, "PBEsol": 1.18, "RPBE": 0.98}, "easiest_direction_less_the_perfect_crystal_eV": {"r²SCAN": -0.38, "PBEsol": -0.41, "RPBE": -0.38}, "agreement": "The methods agree on the sign. In r²SCAN, PBEsol and RPBE the activation energy is lower along the boundary. They span 0.03 eV, or 7% of the largest.", "with_the_segregation_energy_counted": {"about": "That difference plus the segregation energy is the change in the activation energy of the flux of Nb, while it's dilute and in equilibrium with the perfect crystal. A strongly bound one soon fills its sites, and then gains less.", "easiest_direction_less_the_perfect_crystal_eV": {"r²SCAN": -0.69, "PBEsol": -0.72, "RPBE": -0.61}, "agreement": "The methods agree on the sign. In r²SCAN, PBEsol and RPBE that flux has a lower activation energy along the boundary. They span 0.11 eV, or 15% of the largest."}, "log10_rates": {"about": "The common logarithm of (kT/h) exp(−E/kT), per second, with that activation energy as E. The prefactor is assumed, and entropies and correlation are left out, so it may be off by a few powers of ten.", "at_100_C": {"easiest direction": {"r²SCAN": -6.0, "PBEsol": -7.2, "RPBE": -3.5, "spread": 3.7}, "perfect crystal": {"r²SCAN": -11.2, "PBEsol": -12.6, "RPBE": -8.6, "spread": 4.0}}, "at_400_C": {"easiest direction": {"r²SCAN": 2.7, "PBEsol": 2.0, "RPBE": 4.1, "spread": 2.1}, "perfect crystal": {"r²SCAN": -0.2, "PBEsol": -1.0, "RPBE": 1.2, "spread": 2.2}}}}, "structures": {"of": "Nb in place of Cu, with one Cu vacancy, at the boundary, relaxed in r²SCAN", "cell_A": [[5.0567, -8.3857, 0.0], [5.0567, 8.3857, 0.0], [0.0, 0.0, 24.0057]], "boundary_at_z_A": 12.0, "symbols": "Cu Cu Cu Cu Cu Cu Cu Cu Cu Cu Cu Cu Cu Cu Cu Cu Cu Cu Cu Cu Cu Cu Cu Cu Cu Cu Cu Cu Cu Cu Cu Cu Cu Cu Cu Cu Cu Cu Cu Cu Cu Cu Cu Cu Cu Cu Cu Cu Cu Cu Cu Cu Cu Cu Cu Cu Cu Cu Cu Cu Cu Cu Cu Cu Cu Cu Cu Cu Cu Cu Cu Cu Cu Cu Cu Cu Cu Cu Cu Cu Cu Cu Cu Cu Cu Cu Cu Cu Cu Cu Cu Cu Cu Cu Cu Cu Cu Cu Cu Cu Cu Cu Cu Cu Cu Cu Cu Cu Cu Cu Cu Cu Cu Cu Cu Cu Cu Cu Cu Cu Cu Cu Cu Cu Cu Cu Cu Cu Cu Cu Cu Cu Cu Cu Cu Cu Cu Cu Cu Cu Cu Cu Cu Cu Cu Cu Cu Cu Cu Cu Cu Cu Cu Cu Cu Cu Cu Cu Cu Cu Cu Cu Cu Cu Cu Cu Cu Cu Cu Cu Cu Cu Cu Cu Nb", "lowest_form_A": [[3.16, 2.12, 0.0], [1.9, 0.2, 1.2], [1.9, 0.2, 22.81], [5.69, 2.12, 0.0], [4.42, 0.2, 1.2], [4.42, 0.2, 22.81], [6.95, 6.31, 0.0], [5.69, 4.39, 1.2], [5.69, 4.39, 22.81], [6.95, -2.08, 0.0], [5.69, -4.0, 1.2], [5.69, -4.0, 22.81], [8.22, 2.12, 0.0], [6.95, 0.2, 1.2], [6.95, 0.2, 22.81], [9.48, 6.31, 0.0], [8.22, 4.39, 1.2], [8.22, 4.39, 22.81], [9.48, -2.08, 0.0], [8.22, -4.0, 1.2], [8.22, -4.0, 22.81], [10.75, 2.12, 0.0], [9.48, 0.2, 1.2], [9.48, 0.2, 22.81], [1.9, 2.47, 2.21], [0.64, 0.57, 3.33], [3.16, 2.85, 4.39], [1.9, 0.95, 5.48], [1.91, 3.24, 6.56], [0.66, 1.34, 7.65], [3.15, 3.63, 8.74], [1.91, 1.78, 9.89], [0.58, 1.94, 12.01], [1.92, 1.77, 14.12], [3.15, 3.63, 15.27], [0.66, 1.34, 16.36], [1.91, 3.24, 17.45], [1.9, 0.95, 18.52], [3.16, 2.85, 19.62], [0.64, 0.57, 20.67], [1.9, 2.47, 21.8], [4.42, 2.47, 2.21], [3.16, 0.57, 3.33], [5.69, 2.85, 4.38], [4.43, 0.95, 5.48], [4.42, 3.23, 6.56], [3.16, 1.34, 7.65], [5.7, 3.61, 8.67], [4.43, 1.71, 9.77], [4.42, 3.94, 10.81], [3.26, 1.93, 12.0], [4.4, 3.94, 13.19], [4.43, 1.71, 14.24], [5.7, 3.61, 15.32], [3.16, 1.34, 16.36], [4.43, 3.23, 17.45], [4.43, 0.95, 18.52], [5.69, 2.85, 19.62], [3.16, 0.57, 20.67], [4.42, 2.47, 21.8], [5.69, 6.66, 2.21], [4.43, 4.76, 3.33], [6.96, 7.04, 4.38], [5.69, 5.14, 5.48], [5.7, 7.42, 6.54], [4.42, 5.52, 7.65], [6.97, 7.81, 8.68], [5.7, 5.88, 9.8], [5.72, 8.14, 10.8], [4.42, 6.22, 12.0], [5.72, 8.13, 13.21], [5.7, 5.87, 14.2], [6.97, 7.8, 15.33], [4.42, 5.52, 16.35], [5.7, 7.42, 17.47], [5.69, 5.14, 18.52], [6.96, 7.04, 19.62], [4.43, 4.76, 20.67], [5.69, 6.66, 21.8], [5.69, -1.72, 2.21], [4.43, -3.63, 3.33], [6.96, -1.34, 4.38], [5.7, -3.25, 5.48], [5.7, -0.96, 6.54], [4.45, -2.87, 7.65], [6.97, -0.6, 8.7], [5.74, -2.52, 9.88], [5.66, -0.14, 10.79], [4.47, -2.16, 12.0], [5.66, -0.14, 13.22], [5.74, -2.52, 14.13], [6.97, -0.6, 15.31], [4.45, -2.87, 16.36], [5.7, -0.97, 17.47], [5.7, -3.25, 18.52], [6.96, -1.35, 19.63], [4.43, -3.63, 20.67], [5.69, -1.72, 21.8], [6.96, 2.47, 2.21], [5.69, 0.57, 3.33], [8.23, 2.85, 4.38], [6.96, 0.94, 5.48], [6.96, 3.22, 6.53], [5.7, 1.32, 7.63], [8.24, 3.61, 8.68], [6.97, 1.72, 9.79], [6.97, 3.98, 10.8], [5.74, 2.08, 12.0], [6.98, 3.98, 13.2], [6.97, 1.72, 14.22], [8.24, 3.61, 15.33], [5.7, 1.32, 16.37], [6.96, 3.22, 17.47], [6.96, 0.94, 18.53], [8.23, 2.85, 19.62], [5.69, 0.57, 20.68], [6.95, 2.47, 21.79], [8.22, 6.66, 2.21], [6.96, 4.76, 3.33], [9.49, 7.04, 4.38], [8.23, 5.14, 5.48], [8.23, 7.42, 6.54], [6.97, 5.52, 7.63], [9.49, 7.79, 8.67], [8.24, 5.88, 9.8], [8.22, 8.14, 10.8], [6.97, 6.24, 12.0], [8.23, 8.14, 13.21], [8.25, 5.87, 14.2], [9.5, 7.79, 15.33], [6.97, 5.52, 16.37], [8.23, 7.42, 17.47], [8.23, 5.14, 18.52], [9.49, 7.04, 19.63], [6.96, 4.76, 20.67], [8.22, 6.66, 21.8], [8.22, -1.72, 2.21], [6.96, -3.63, 3.33], [9.49, -1.34, 4.38], [8.22, -3.25, 5.48], [8.23, -0.97, 6.54], [6.97, -2.86, 7.65], [9.5, -0.59, 8.67], [8.2, -2.52, 9.88], [8.28, -0.14, 10.79], [6.97, -1.75, 12.01], [8.29, -0.15, 13.22], [8.2, -2.53, 14.13], [9.5, -0.6, 15.33], [6.97, -2.86, 16.35], [8.23, -0.97, 17.47], [8.22, -3.25, 18.52], [9.49, -1.35, 19.63], [6.96, -3.63, 20.67], [8.22, -1.72, 21.8], [9.48, 2.47, 2.21], [8.22, 0.57, 3.33], [10.75, 2.85, 4.39], [9.49, 0.95, 5.48], [9.5, 3.23, 6.56], [8.23, 1.32, 7.63], [10.79, 3.63, 8.74], [9.51, 1.71, 9.78], [9.52, 3.94, 10.81], [8.22, 2.08, 12.0], [9.55, 3.94, 13.19], [9.52, 1.71, 14.23], [10.79, 3.63, 15.28], [8.23, 1.32, 16.37], [9.5, 3.23, 17.45], [9.49, 0.94, 18.52], [10.75, 2.85, 19.62], [8.22, 0.57, 20.68], [9.48, 2.47, 21.8], [1.92, 4.18, 11.94]], "top_of_the_easiest_route_A": [[3.16, 2.12, 0.0], [1.9, 0.2, 1.2], [1.9, 0.2, 22.81], [5.69, 2.12, 0.0], [4.42, 0.2, 1.2], [4.42, 0.2, 22.81], [6.95, 6.31, 0.0], [5.69, 4.39, 1.2], [5.69, 4.39, 22.81], [6.95, -2.08, 0.0], [5.69, -4.0, 1.2], [5.69, -4.0, 22.81], [8.22, 2.12, 0.0], [6.95, 0.2, 1.2], [6.95, 0.2, 22.81], [9.48, 6.31, 0.0], [8.22, 4.39, 1.2], [8.22, 4.39, 22.81], [9.48, -2.08, 0.0], [8.22, -4.0, 1.2], [8.22, -4.0, 22.81], [10.75, 2.12, 0.0], [9.48, 0.2, 1.2], [9.48, 0.2, 22.81], [1.89, 2.48, 2.2], [0.63, 0.57, 3.32], [3.16, 2.86, 4.37], [1.9, 0.96, 5.46], [1.89, 3.25, 6.51], [0.64, 1.34, 7.6], [3.17, 3.64, 8.64], [1.92, 1.67, 9.75], [0.63, 2.0, 12.03], [2.11, 3.95, 13.33], [1.95, 1.68, 14.25], [3.25, 3.6, 15.4], [0.67, 1.31, 16.39], [1.93, 3.21, 17.49], [1.93, 0.94, 18.54], [3.18, 2.84, 19.64], [0.65, 0.56, 20.68], [1.9, 2.47, 21.8], [4.42, 2.47, 2.2], [3.16, 0.57, 3.32], [5.69, 2.86, 4.36], [4.42, 0.96, 5.47], [4.43, 3.25, 6.51], [3.16, 1.36, 7.62], [5.65, 3.64, 8.68], [4.41, 1.84, 9.89], [4.48, 4.08, 11.86], [3.18, 1.95, 12.06], [4.46, 1.76, 14.19], [5.73, 3.62, 15.31], [3.21, 1.31, 16.38], [4.48, 3.23, 17.49], [4.45, 0.94, 18.53], [5.72, 2.84, 19.64], [3.18, 0.56, 20.68], [4.43, 2.47, 21.8], [5.68, 6.67, 2.2], [4.42, 4.77, 3.32], [6.95, 7.05, 4.37], [5.68, 5.16, 5.46], [5.68, 7.44, 6.52], [4.42, 5.55, 7.63], [6.94, 7.78, 8.66], [5.65, 5.88, 9.84], [5.71, 8.19, 10.8], [4.44, 6.44, 12.01], [5.75, 8.16, 13.22], [5.72, 5.85, 14.17], [7.0, 7.77, 15.34], [4.48, 5.52, 16.37], [5.73, 7.41, 17.49], [5.72, 5.14, 18.54], [6.98, 7.04, 19.64], [4.44, 4.76, 20.68], [5.7, 6.66, 21.8], [5.68, -1.72, 2.2], [4.42, -3.62, 3.33], [6.94, -1.34, 4.38], [5.68, -3.23, 5.48], [5.68, -0.94, 6.54], [4.4, -2.84, 7.63], [6.95, -0.56, 8.68], [5.65, -2.44, 9.79], [5.67, -0.18, 10.81], [4.47, -2.14, 12.0], [5.72, -0.2, 13.22], [5.76, -2.5, 14.2], [7.0, -0.59, 15.33], [4.47, -2.87, 16.36], [5.73, -0.97, 17.47], [5.72, -3.25, 18.53], [6.98, -1.34, 19.63], [4.44, -3.63, 20.68], [5.7, -1.72, 21.8], [6.95, 2.47, 2.19], [5.68, 0.57, 3.33], [8.2, 2.86, 4.36], [6.94, 0.96, 5.48], [6.94, 3.24, 6.52], [5.67, 1.36, 7.66], [8.17, 3.63, 8.66], [6.95, 1.73, 9.79], [6.84, 3.96, 10.81], [5.76, 1.99, 12.04], [6.98, 3.97, 13.18], [6.99, 1.72, 14.23], [8.27, 3.6, 15.31], [5.72, 1.33, 16.37], [6.99, 3.23, 17.47], [6.98, 0.94, 18.53], [8.24, 2.84, 19.63], [5.7, 0.57, 20.68], [6.96, 2.47, 21.81], [8.21, 6.67, 2.2], [6.95, 4.77, 3.32], [9.48, 7.05, 4.38], [8.21, 5.16, 5.47], [8.21, 7.44, 6.53], [6.93, 5.53, 7.62], [9.46, 7.86, 8.68], [8.17, 5.91, 9.79], [8.22, 8.16, 10.81], [6.97, 6.23, 12.01], [8.28, 8.12, 13.22], [8.27, 5.86, 14.2], [9.53, 7.79, 15.33], [6.99, 5.51, 16.36], [8.25, 7.41, 17.48], [8.25, 5.14, 18.53], [9.51, 7.04, 19.63], [6.97, 4.76, 20.68], [8.22, 6.66, 21.81], [8.21, -1.72, 2.2], [6.95, -3.62, 3.33], [9.47, -1.33, 4.37], [8.21, -3.23, 5.47], [8.21, -0.94, 6.53], [6.95, -2.84, 7.65], [9.49, -0.55, 8.67], [8.26, -2.45, 9.81], [8.21, -0.15, 10.81], [7.0, -2.05, 12.04], [8.26, -0.15, 13.22], [8.31, -2.49, 14.19], [9.53, -0.6, 15.33], [7.01, -2.87, 16.37], [8.26, -0.97, 17.48], [8.25, -3.25, 18.54], [9.5, -1.35, 19.64], [6.97, -3.63, 20.68], [8.22, -1.72, 21.8], [9.48, 2.47, 2.2], [8.21, 0.57, 3.33], [10.74, 2.86, 4.37], [9.47, 0.96, 5.46], [9.46, 3.24, 6.51], [8.22, 1.34, 7.63], [10.71, 3.62, 8.63], [9.5, 1.73, 9.8], [9.38, 4.0, 10.78], [8.24, 2.09, 12.01], [9.64, 3.97, 13.17], [9.53, 1.71, 14.23], [10.81, 3.6, 15.35], [8.26, 1.32, 16.38], [9.51, 3.23, 17.47], [9.51, 0.94, 18.54], [10.76, 2.84, 19.63], [8.23, 0.57, 20.68], [9.49, 2.47, 21.8], [1.92, 3.98, 10.88]]}, "run_times": ["search for forms and paths on the learned potential PET-MAD, 17 runs (107 to 176 atoms): 1 to 3,282 s each on 8 vCPUs (AMD EPYC, AMD EPYC 9755, Intel Xeon).", "search for forms and paths on the learned potential PET-MAD, 2 runs (175 to 177 atoms): 2,134 to 7,256 s each on 16 vCPUs (AMD EPYC 9755).", "force constants on the learned potential PET-MAD, from which DFT's optimiser starts, 17 runs (175 to 176 atoms): 71 to 240 s each on 8 vCPUs (AMD EPYC 9755).", "r²SCAN relaxations of forms, paths and saddles in the DFT code, 19 runs (175 to 176 atoms): 12 to 125 s each on one H100.", "r²SCAN single point, with a search for lower electronic states, in the DFT code, 20 runs (107 to 176 atoms): 27 to 53 s each on one H100.", "PBEsol stresses of the perfect crystal, for its lattice, in the DFT code (1 atoms): 4 s on 16 vCPUs (AMD EPYC).", "PBEsol single point, with a search for lower electronic states, in the DFT code, 9 runs (107 to 176 atoms): 20 to 32 s each on one H100.", "RPBE stresses of the perfect crystal, for its lattice, in the DFT code (1 atoms): 5 s on 16 vCPUs (AMD EPYC).", "RPBE single point, with a search for lower electronic states, in the DFT code, 9 runs (107 to 176 atoms): 21 to 37 s each on one H100.", "r²SCAN single point, with a search for lower electronic states, in the DFT code, 2 runs (108 to 176 atoms): 371 to 789 s each on 16 vCPUs (AMD EPYC).", "PBEsol single point, with a search for lower electronic states, in the DFT code (176 atoms): 521 s on 16 vCPUs (AMD EPYC).", "RPBE single point, with a search for lower electronic states, in the DFT code (176 atoms): 469 s on 16 vCPUs (AMD EPYC).", "r²SCAN relaxations of forms, paths and saddles in the DFT code, 13 runs (107 to 108 atoms): 287 to 1,207 s each on 8 vCPUs (AMD EPYC 9755).", "PBEsol single point, with a search for lower electronic states, in the DFT code (108 atoms): 311 s on 8 vCPUs (AMD EPYC).", "RPBE single point, with a search for lower electronic states, in the DFT code (108 atoms): 339 s on 8 vCPUs (AMD EPYC)."]}